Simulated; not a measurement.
{"formula": "Zr6Rh5Ir", "space_group": "Immm", "property": "relaxed structure and formation energy", "method": {"name": "r²SCAN", "program": "dft", "known_error": "On alloys and other crystals with few anions or none in our tests, it missed measured formation enthalpies by 0.05 eV per atom and volumes by 1.5% on average. Its competing phases and elements may have used any of our builds. Put on one zero, their energies agreed within 0.13 meV per atom in nine of ten, but about one magnetic run in fifty ended in another state."}, "notes": ["A learned potential took the relaxation's first steps, and DFT finished it. No distortion of lower symmetry was looked for, except any that an order of spins or orbitals brings, so the crystal may be unstable against one.", "The values with spin–orbit coupling rest on a further run, with no atom moved. All the others leave it out.", "The hull is built from a list of measured and predicted phases of these elements, in the same method. Most of those were relaxed by a learned potential and then loosely by DFT, which in a few left the potential's cell as it was.", "In our tests the cohesive energies of 22 transition metals missed by 0.4 eV per atom on average, and a compound carries its elements' errors in proportion.", "The states at the Fermi level are averaged over about 0.1 eV.", "A label such as Zr1 counts that element's sites, in the structure's order.", "The formation energy is relative to ω-Zr (lower in r²SCAN than its usual form), fcc Rh and fcc Ir.", "Our list of phases has no other structure of this formula, so none was compared."], "structure": {"cell": {"a": 4.604, "b": 6.577, "c": 14.057}, "sites": [["Zr", "4g", 0, 0.2544, 0], ["Zr", "8l", 0, 0.2466, 0.3351], ["Rh", "2b", 0, 0.5, 0.5], ["Rh", "4i", 0, 0, 0.1615], ["Rh", "4j", 0.5, 0, 0.3185], ["Ir", "2c", 0.5, 0.5, 0]], "relaxed_in": "r²SCAN", "before_relaxation": {"source": "a calculated one from the Alexandria database", "space_group": "Immm", "cell": {"a": 4.672, "b": 6.58, "c": 14.074}, "sites": [["Zr", "4g", 0, 0.2526, 0], ["Zr", "8l", 0, 0.2485, 0.3344], ["Rh", "2b", 0, 0.5, 0.5], ["Rh", "4i", 0, 0, 0.165], ["Rh", "4j", 0.5, 0, 0.3259], ["Ir", "2c", 0.5, 0.5, 0]]}}, "values": {"formation_energy_eV_per_atom": -0.816, "energy_above_hull_meV_per_atom": 80, "cohesive_energy_eV_per_atom": 6.52, "band_gap_eV": 0.0, "states_at_fermi_level_per_eV_per_atom": 0.8, "unenhanced_sommerfeld_coefficient_mJ_per_K2_per_mol_of_atoms": 1.87, "density_g_per_cm3": 9.79, "volume_Å3_per_atom": 17.73, "magnetic_order": "none", "formation_energy_with_spin_orbit_eV_per_atom": -0.814, "band_gap_with_spin_orbit_eV": 0.0, "states_at_fermi_level_with_spin_orbit_per_eV_per_atom": 0.8, "dimensions_of_bonding": 3, "is_polar": false, "nearest_neighbours_Å": {"Zr–Rh": 2.73, "Zr–Ir": 2.81}, "neighbours": {"Zr1": "2 Ir at 2.81 Å, 6 Rh (2 at 2.82, 2 at 2.85 and 2 at 3.02 Å) and 6 Zr (1 at 3.23, 4 at 3.27 and 1 at 3.35 Å)", "Zr2": "7 Rh at 2.73 to 2.93 Å, 1 Ir at 2.83 Å and 6 Zr at 3.24 to 3.33 Å", "Rh1": "8 Zr (4 at 2.85 and 4 at 2.86 Å), 4 Rh at 3.23 Å and 2 Ir at 3.29 Å", "Rh2": "8 Zr (2 at 2.82, 4 at 2.84 and 2 at 2.93 Å) and 6 Rh (2 at 3.19, 2 at 3.23 and 2 at 3.30 Å)", "Rh3": "8 Zr (2 at 2.73, 4 at 2.83 and 2 at 3.02 Å) and 4 Rh (2 at 3.19 and 2 at 3.30 Å)", "Ir": "8 Zr (4 at 2.81 and 4 at 2.83 Å) and 2 Rh at 3.29 Å"}, "lowest_mixture_of_other_formulas": [{"formula": "ZrRh", "space_group": "Pnma", "share_of_atoms": 0.667, "formation_energy_eV_per_atom": -0.871, "structure_is_from": "the Materials Project"}, {"formula": "Zr2RhIr", "space_group": "Cmcm", "share_of_atoms": 0.333, "formation_energy_eV_per_atom": -0.946, "structure_is_from": "OQMD"}], "energy_above_that_mixture_meV_per_atom": 80}, "notes_on_the_results": {"notes": ["No lower state came from starting with parallel or opposed spins."]}, "run_times": {"relaxation_and_ground_state": ["The learned potential PET-MAD, first guess at the structure, which DFT may not use (12 atoms): 19 s on 4 vCPUs (AMD EPYC).", "r²SCAN single point, 17 runs (12 atoms): from 17 s (160 k-points, light settings) to 54 s (160 k-points, spin-polarised, light settings) on 4 vCPUs (Intel Xeon), summing to 9.3 min.", "r²SCAN single point, 5 runs: from 7 s (12 atoms, 480 k-points) to 37 s (24 atoms, 120 k-points, spin-polarised, light settings) on 16 vCPUs, summing to 1.9 min.", "r²SCAN relaxation, 2 runs (12 atoms): 15 s (200 k-points, 11 steps) and 20 s (480 k-points, 7 steps) on 16 vCPUs (AMD EPYC).", "r²SCAN single point with band energies (12 atoms, 192 k-points, bands at 175 k-points): 10 s on 16 vCPUs (AMD EPYC).", "r²SCAN single point with density of states (12 atoms, 135 k-points, 1,080-point k-mesh for the density of states): 9 s on 16 vCPUs (Intel Xeon).", "r²SCAN+SOC single point with density of states (12 atoms, 135 k-points, 1,080-point k-mesh for the density of states): 49 s on 16 vCPUs (AMD EPYC).", "Together these used 97 vCPU-minutes."]}}